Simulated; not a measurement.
{"material": "amorphous Co₈₂P₁₈", "nominal_atomic_percent": {"Co": 82.0, "P": 18.0}, "how_its_cells_were_made": "The learned potential PET-OMat-S 1.0 cooled 4 melts of about 100 atoms (starting temperature 1500 to 1600 K) at 17 to 18 K/ps, with its pressure corrected to DFT's, to 45% of their starting temperature, and then to 300 K in a few ps. VASP, in r²SCAN at one k-point, with collinear spin from a ferromagnetic start, then relaxed each glass's atoms and volume at 0 K. So fast a quench leaves more disorder than a real glass has, and the composition may really crystallise or unmix.", "cell": "Number 1 of 4. One cell's values scatter about the glass's.", "atoms_in_the_cell": {"Co": 82, "P": 18}, "structure": {"method": "A learned potential's quench, relaxed in r²SCAN by VASP.", "cubic_cell_side_angstrom": 10.279, "positions_angstrom": {"Co": [[5.68, 9.63, 2.23], [5.22, 5.1, 1.75], [9.91, 2.38, 5.96], [6.27, 2.15, 8.85], [2.06, 8.75, 5.48], [6.64, 3.88, 3.19], [6.47, 0.64, 6.69], [5.51, 2.39, 5.0], [2.01, 9.92, 2.42], [6.93, 4.49, 5.49], [1.2, 2.18, 0.06], [2.16, 2.02, 2.31], [2.59, 5.94, 1.59], [4.31, 6.66, 3.33], [4.97, 8.81, 6.22], [6.26, 1.0, 0.69], [1.97, 0.89, 4.45], [4.92, 10.28, 8.36], [2.64, 0.9, 8.66], [5.32, 6.48, 5.84], [0.85, 6.19, 5.49], [3.69, 0.36, 0.81], [2.98, 7.22, 7.25], [5.45, 4.71, 7.56], [8.41, 1.74, 7.55], [8.14, 0.53, 2.83], [10.15, 3.36, 8.56], [8.62, 0.19, 5.27], [7.24, 0.01, 9.0], [9.41, 7.1, 7.44], [7.56, 8.11, 5.64], [7.92, 5.26, 1.61], [1.28, 9.98, 10.26], [8.95, 9.42, 7.49], [2.99, 4.77, 6.33], [9.11, 4.65, 6.82], [4.78, 4.65, 4.53], [10.14, 0.92, 1.57], [6.91, 6.22, 3.71], [0.92, 5.7, 7.98], [3.81, 9.1, 3.93], [9.15, 4.34, 4.11], [2.01, 6.8, 9.62], [7.72, 3.96, 8.69], [1.03, 4.72, 10.19], [3.79, 8.29, 1.64], [6.73, 3.44, 0.62], [0.34, 1.08, 8.32], [1.33, 3.56, 4.5], [9.1, 5.71, 9.48], [9.54, 7.11, 3.77], [4.35, 6.6, 0.08], [6.49, 5.66, 9.86], [0.14, 6.32, 1.43], [7.57, 7.74, 9.4], [5.2, 7.2, 8.27], [0.54, 0.21, 6.2], [0.47, 3.69, 2.09], [2.01, 2.12, 6.62], [2.41, 3.5, 8.57], [0.12, 9.64, 3.93], [7.91, 9.47, 0.86], [1.81, 7.5, 3.32], [9.95, 7.98, 9.76], [3.97, 0.62, 5.76], [7.25, 6.2, 7.48], [8.54, 1.8, 10.11], [3.26, 8.77, 9.48], [6.23, 7.3, 1.53], [7.88, 2.28, 4.66], [4.63, 2.66, 1.54], [7.8, 8.58, 3.18], [10.06, 8.8, 1.87], [5.53, 8.91, 10.22], [4.12, 1.02, 3.28], [8.46, 2.8, 2.21], [3.13, 4.14, 2.99], [10.13, 1.77, 3.73], [1.12, 8.7, 7.99], [4.6, 4.08, 9.76], [4.33, 2.53, 7.3], [6.25, 10.28, 4.48]], "P": [[3.49, 5.47, 8.45], [8.39, 6.1, 5.39], [4.3, 1.92, 9.64], [8.47, 7.34, 1.33], [9.43, 10.12, 9.61], [3.1, 9.48, 7.3], [9.26, 3.82, 0.38], [10.1, 8.36, 5.72], [2.81, 3.8, 0.83], [5.82, 8.11, 4.12], [6.7, 8.7, 7.58], [3.04, 6.67, 5.12], [0.93, 4.03, 6.63], [6.22, 1.72, 2.91], [6.66, 2.91, 6.84], [0.9, 5.43, 3.35], [1.66, 8.05, 1.05], [3.37, 2.76, 4.9]]}}, "density": {"method": "The volume that VASP's r²SCAN gave after the learned potential's quench.", "known_error": "Against 31 measured amorphous metals it was 3% high on average, and its root-mean-square error in a change was 9%.", "g_per_cm3": 8.24}}